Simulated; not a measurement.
{"formula": "MnTe", "space_group": "F-43m", "property": "magnetic ordering temperature, exchange couplings and magnons", "method": {"name": "r²SCAN linear response, with a classical Monte Carlo", "program": "Our DFT code and UppASD 6.0.2", "known_error": "On insulators it came within a fifth of the measured ordering temperature for 10 of 16 in our first test, but within a quarter for only 3 of 11 in a second, where it gave 0.5 to 5 times the measured one."}, "notes": ["The spins are turned slightly, with all the electrons free to relax, and the energy is mapped on E = −Σ J e·e over pairs of unit vectors, so a positive J favours parallel spins.", "The response is on a k-mesh of 75 points, with 92 empty bands and a smearing of 0.05 eV.", "The Curie–Weiss temperature is much rougher than an ordering temperature, and can have the wrong sign where couplings compete.", "A coupling's neighbours are the number of such pairs that an atom of its first site has, on average.", "With the same couplings, quantum spins S would have mean-field and Curie–Weiss temperatures (S + 1)/S times as large as these classical ones.", "For Cr, Mn, Fe and Ni, r²SCAN's couplings are about 1.1 to 1.7 times too strong (judging by Alaei et al., arXiv:2504.15764). Classical spins order too low, which partly hides that in the temperature.", "The values leave out spin–orbit coupling.", "The remaining notes are on the crystal's structure and ground state.", "Without a U, the gap in r²SCAN+rVV10 of a compound with moments on an open d shell can be several times too narrow.", "With spin–orbit coupling a gap in r²SCAN+rVV10 is usually too narrow, so it needn't be nearer the real one than the gap without.", "r²SCAN+rVV10 can choose the wrong magnetic order, or give one to a crystal that really has none."], "caution": "Some of these results are doubtful; see the notes after them.", "structure": {"cell": {"a": 6.272}, "sites": [["Mn", "4a", 0, 0, 0], ["Te", "4c", 0.25, 0.25, 0.25]], "relaxed_in": "r²SCAN+rVV10", "starting_structure": "a calculated one from the Open Quantum Materials Database"}, "values": {"neel_temperature_K": 72, "mean_field_temperature_K": 185, "curie_weiss_temperature_K": -523, "model_keeps_the_order": true, "magnon_bandwidth_meV": 28, "fastest_magnon_speed_km_per_s": 13, "mean_spins_with_what_they_induce_μB": {"Mn": 4.8}, "chief_couplings": [{"pair": "Mn–Mn", "distance_Å": 4.44, "neighbours": 12, "spins": "67% opposed", "J_meV": -11.6}, {"pair": "Mn–Mn", "distance_Å": 6.27, "neighbours": 6, "spins": "33% opposed", "J_meV": -0.05}, {"pair": "Mn–Mn", "distance_Å": 7.68, "neighbours": 8, "spins": "parallel", "J_meV": 0.25}, {"pair": "Mn–Mn", "distance_Å": 7.68, "neighbours": 16, "spins": "half opposed", "J_meV": 0.14}]}, "measured": ["Measured on MnTe (phase not stated): Curie-Weiss temperature -690 K (hexagonal layer magnetic ion lattice).", "Measured on MnTe (phase not stated): Curie-Weiss temperature -690 K (hexagonal layered magnetic-ion lattice).", "Measured: Néel temperature 60 K (zincblende, approximate, thick layer)."], "ground_state": {"method": "r²SCAN+rVV10", "program": "our DFT code", "energy_above_hull_meV_per_atom": 29, "magnetic_order": "antiferromagnetic"}, "repeats": [{"of": "the spins' linear response", "report": ["Exchange couplings from the energies of collinear orders, by VASP with r²SCAN, with the relaxed crystal held. 14 runs were made, in cells of up to 8 atoms. The k-meshes have 16 to 36 points. The distortion that the ground state averages out is left out here too. It lowers the ground state's own order, so the model can understate that order's stability and its ordering temperature.", "They are fitted to E = −Σ J e·e over pairs of unit vectors, so a positive J favours parallel spins. There are 4 couplings, out to 8.9 Å, which take in those of longer bonds. Of those, 1 is too small to tell from none, and taken as none. The fit misses the energies by 1.1 meV per spin, over a range of 140. The spins are Mn 5.0 μB, by the orders' net moments.", "The chief couplings in meV, each with the first atom's number of such neighbours and how their spins lie: Mn–Mn −15.1 (12 at 4.44 Å, 67% opposed), −1.8 (6 at 6.27 Å, 33% opposed), −1.7 (12 at 8.87 Å, 67% opposed).", "All of one atom's couplings add up to: Mn +63.6 meV. In such a sum each counts as positive where it favours this order. In the model, parallel spins lie 138 meV per spin above this order, with the structure held. A ground state's lead needn't agree, since there parallel spins relax a structure of their own.", "In the model this order is stable against every small turn, so no spiral, canting or other order lies lower.", "In a classical Monte Carlo (UppASD) it orders at 115 K, against 246 K in mean field. Couplings that oppose this order cancel 54% of those that favour it. The Monte Carlo's figure is sensitive to errors in that share. The Curie–Weiss temperature is −822 K.", "Magnons, by UppASD's linear spin-wave theory without anisotropy: their band is 33 meV wide, and the lowest branch's long waves travel at up to 6.6 km/s. Another branch, with little or no gap, reaches 19 km/s, by the same theory in our own scripts. The second is taken as the magnons' speed."], "run_times": {"this_calculation": ["UppASD, classical Heisenberg Monte Carlo temperature scan with the model's ground state and spin waves (4 spins and 60 couplings per cell, supercells of some thousands of spins): 24 s on 16 vCPUs (AMD EPYC)."]}}], "notes_on_the_results": {"notes": ["In this calculation it is an insulator.", "All of one atom's couplings add up to: Mn +47.7 meV. In such a sum each counts as positive where it favours this order. The model fades them out between 7 and 14 Å, and each sum is of the faded ones, though the chief couplings are given whole. In the model, parallel spins lie 91 meV per spin above this order, with the structure held.", "This order isn't quite stable in the model, but cooling it in UppASD finds nothing that is lower by a thousandth of its energy.", "Couplings that oppose this order cancel 50% of those that favour it. The Monte Carlo's figure is sensitive to errors in that share.", "The magnons are from linear spin-wave theory without anisotropy. The lowest branch's long waves travel at up to 1.9 km/s. Another branch, with little or no gap, reaches 13 km/s, by the same theory in our own scripts. The second is taken as the magnons' speed.", "The remaining notes are on the crystal's structure and ground state.", "The crystal lies 29 meV per atom above another structure of this formula, one from our own calculations in space group P4/nmm.", "Another structure of this formula, a measured one (COD 1537607) in space group P6_3/mmc, lies 17 meV per atom below the crystal.", "In its magnetic order, a distortion strains the crystal by up to 0.4%, which is averaged out in the structure that is given."]}, "run_times": {"this_property": ["Our DFT code, r²SCAN single point (8 atoms, 75 k-points, spin-polarised, light settings): 10 s on 4 vCPUs (AMD EPYC).", "Our DFT code, r²SCAN single point with exchange couplings (8 atoms, 75 k-points, spin-polarised): 83 s on 16 vCPUs (AMD EPYC).", "UppASD, classical Heisenberg Monte Carlo temperature scan with the model's ground state and spin waves (4 spins and 368 couplings per cell, supercells of some thousands of spins): 23 s on 16 vCPUs (AMD EPYC).", "Together these used 29 vCPU-minutes."]}}